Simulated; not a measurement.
{"formula": "GaI", "space_group": "I4/mmm", "property": "band gap", "method": {"name": "HSE06, without phonons or spin–orbit coupling, but for the values that name the coupling", "program": "dft", "known_error": "In our tests on 31 oxides and halides of Zn, Cd, Ga, In, Ge, Sn or Sb, HSE06's gap was nearly always narrower than the measured one, by 0.55 eV on average."}, "notes": ["HSE06's band edges were sought on its k-mesh, at points where the ground state's bands lie at or near their edges, and where its own levels pointed to a narrower gap. So a place that symmetry doesn't fix is usually taken from those bands, and is only rough.", "The change that spin–orbit coupling makes to the gap is from HSE06 made self-consistent with it.", "Coordinates of k are in the reciprocal axes of the conventional cell."], "caution": "The crystal's structure or ground state is in some doubt; see the notes after the results.", "values": {"band_gap_eV": 1.45, "gap_type": "indirect", "valence_top_at": "near k = (0.55, 0, 0)", "conduction_bottom_at": "zone-boundary point k = (0, 0, 1)", "least_direct_gap_eV": 2.05, "least_direct_gap_at": "near k = (0.46, 0, 0)", "band_gap_with_spin_orbit_eV": 1.41, "least_direct_gap_with_spin_orbit_eV": 2.01}, "structure": {"cell": {"a": 4.56, "c": 13.238}, "sites": [["Ga", "4e", 0, 0, 0.1232], ["I", "4e", 0, 0, 0.3498]], "relaxed_in": "r²SCAN+rVV10", "starting_structure": "a calculated one, made by putting other elements into a structure from the Materials Project or the Crystallography Open Database and relaxing it with the learned potential PET-OMat"}, "ground_state": {"method": "r²SCAN+rVV10", "program": "dft", "energy_above_hull_meV_per_atom": 125, "band_gap_eV": 1.06, "band_gap_with_spin_orbit_eV": 1.03, "magnetic_order": "none"}, "notes_on_the_results": {"notes": ["The remaining notes are on the crystal's structure and ground state.", "The crystal's strongest bonds, judged by their lengths, formed layers before its relaxation, and now form a three-dimensional network.", "Another structure of this formula, one built by analogy with a form of InI, in space group Cmcm, lies 48 meV per atom below the crystal."]}, "run_times": {"this_property": ["HSE06 single point with band energies, 2 runs (4 atoms): 10 s (32 k-points, bands at 2 k-points) and 22 s (147 k-points, bands at 5 k-points) on 16 vCPUs (Intel Xeon).", "HSE06+SOC single point with band energies (4 atoms, 32 k-points, bands at 2 k-points): 43 s on 16 vCPUs (Intel Xeon).", "Together these used 20 vCPU-minutes."]}}